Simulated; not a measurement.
{"formula": "Ba2Ag2Al3", "space_group": "C2/m", "property": "optical response and colour of a metal", "method": {"name": "r²SCAN", "program": "dft", "known_error": "In our tests on 21 metals, its reflectance near 633 nm missed the measured one by 4 percentage points in the median, but by 19 to 28 in copper, TiN and AuAl₂, and in an earlier test by 38 in VN."}, "notes": ["The spectrum is that of independent particles, without local fields or spin–orbit coupling. The free electrons' damping isn't calculated, but taken as 0.1 eV. The transitions between bands are smeared by 0.1 eV, and their lifetimes, which would smooth peaks and dips, are left out.", "A reflectance is a flat surface's at normal incidence, and the colour is that of its mirror reflection in daylight. They and ε are means over polarisations. The film is free-standing and has that mean ε, and the sunlight is AM1.5G. The sphere is far smaller than the wavelength, and a value for a range is a mean over photon energy. The dip is the lowest clear local minimum from 390 to 750 nm, and its place is only rough.", "r²SCAN puts the filled d bands of Ag too high, so any transitions from them begin too low, in a true metal by some tenths of an eV.", "The lowest plasmon is taken as the first energy at which ε₁ rises through zero with an ε₂ under 2, or under 5 if that zero is sharp. The strongest peak of energy loss can lie far higher. Over 8 eV ε₁ often grazes zero, so the plasmon can be many eV wide, and another zero could have counted. Its energy hasn't been tested against measurement."], "structure": {"cell": {"a": 12.578, "b": 4.555, "c": 7.192, "beta": 101.11}, "sites": [["Ba", "4i", 0.3203, 0, 0.2713], ["Ag", "4i", 0.4217, 0, 0.8144], ["Al", "2a", 0, 0, 0], ["Al", "4i", 0.0579, 0, 0.3681]], "relaxed_in": "r²SCAN", "starting_structure": "a calculated one from the Alexandria database"}, "values": {"unscreened_plasma_energy_of_free_electrons_eV": 3.41, "least_unscreened_plasma_energy_over_polarisations_eV": 1.56, "polarisation_of_plasmon_and_onset": "in the direction in which the crystal conducts best", "lowest_plasmon_eV": 9.13, "interband_onset_eV": null, "reflectance_percent": {"450 nm": 38, "550 nm": 50, "633 nm": 57, "650 nm": 58}, "permittivity_at_633_nm": {"ε1": -4.6, "ε2": 10}, "dip_in_reflectance": {"wavelength_nm": 440, "reflectance_percent": 38}, "interband_ε2": {"0.5 eV": 33, "0.75 eV": 31, "1 eV": 28, "1.25 eV": 20, "1.5 eV": 18, "2 eV": 9.7, "3 eV": 9.6, "5 eV": 4.8}, "plasmonic_quality_−ε1/ε2_at_633_nm": 0.45, "colour_CIELAB": {"L*": 76, "a*": 4, "b*": 11, "C*": 12}, "sunlight_absorbed_by_an_opaque_piece_percent": 44, "daylight_through_a_10_nm_film_percent": 45, "width_of_hyperbolic_range_eV": 0.0, "absorption_of_a_small_sphere_in_water_um2_per_um3": {"400 to 700 nm": 26, "700 to 1350 nm": 5.7}, "mean_interband_ε2_from_800_to_2500_nm": 26}, "ground_state": {"method": "r²SCAN", "program": "dft", "energy_above_hull_meV_per_atom": 59, "magnetic_order": "none"}, "notes_on_the_results": {"notes": ["The free electrons' plasma energy is 3.41 eV (4.1 at 5° from c, 4.0 along b and 1.6 nearly perpendicular to the bc plane). The plasmon is given for light polarised in the direction in which the crystal conducts best. With the transitions between bands, the lowest plasmon lies at 9.13 eV, where that polarisation's ε₁ rises through zero and ε₂, with the free electrons' part, is 0.88.", "Up to 8 eV, the mean ε₂ of the transitions between bands has a local peak of 11 at 3.1 eV. For light polarised in the direction in which the crystal conducts best, the ε₂ of the transitions between bands is already over 1 at 0.3 eV, the lowest energy that is looked at, so no onset is given. A clear window, in which it stays under 1 just above the plasmon, is looked for only where the plasmon lies under 5 eV.", "At 633 nm, by axis, ε is −8.2 + 8.3i at 4° from c, −7.8 + 10i along b and 2.1 + 12i nearly perpendicular to the bc plane. Depending on the polarisation, the reflectance runs from 42 to 66%, a contrast of 23 points by the unrounded values.", "The absorption of a small sphere of it in water has no strong, clear peak between 0.5 and 5 eV, but rises to 100 μm² per μm³ by 5 eV. The sphere's plasmon needs ε₁ near −3.5 and a small ε₂.", "From 0.31 eV to 3.17 eV, ε₁ is negative for one polarisation and positive for another. But to count as hyperbolic it has to be larger in size than ε₂ in both, and no such range is 0.05 eV wide. Within that stretch it comes nearest at 0.58 eV, where ε is −32 + 39i along b and 12 + 15i perpendicular to the bc plane."]}, "run_times": {"this_property": ["r²SCAN single point with independent-particle optics (7 atoms, 300 k-points, 101 bands, k·p interpolation between the k-points): 89 s on 4 vCPUs (AMD EPYC)."]}}